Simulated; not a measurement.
{"material": "amorphous Nb₆₂Ti₂₀Si₇Te₁₁ oxide", "nominal_atomic_percent": {"Nb": 18.73, "O": 69.79, "Si": 2.11, "Te": 3.32, "Ti": 6.04}, "how_its_cells_were_made": "The learned potential PET-MAD-S 1.6 cooled 6 melts of about 99 atoms (starting temperature 2900 to 3800 K) at 65 to 83 K/ps, with its pressure corrected to DFT's, to 45% of their starting temperature, and then to 300 K in a few ps. VASP, in r²SCAN+rVV10 without spin, then relaxed each glass's atoms and volume at 0 K. Springs kept the hot anions from pairing. So fast a quench leaves more disorder than a real glass has, and the composition may really crystallise or unmix.", "cell": "Number 2 of 6. One cell's values scatter about the glass's.", "atoms_in_the_cell": {"Nb": 18, "O": 69, "Si": 2, "Te": 4, "Ti": 6}, "structure": {"method": "A learned potential's quench, last relaxed in r²SCAN+rVV10 by our DFT code.", "cubic_cell_side_angstrom": 11.512, "positions_angstrom": {"Nb": [[8.99, 8.48, 10.34], [4.19, 10.82, 7.09], [5.74, 4.47, 6.66], [5.77, 3.46, 10.59], [3.6, 6.51, 2.08], [3.52, 0.69, 10.87], [1.44, 6.14, 5.06], [3.27, 4.06, 8.83], [2.48, 2.58, 5.77], [6.87, 10.46, 11.48], [6.82, 8.14, 1.92], [8.61, 1.44, 9.79], [10.92, 9.85, 7.65], [10.72, 2.03, 0.69], [8.67, 5.0, 8.89], [8.18, 4.73, 0.86], [2.41, 3.68, 0.31], [11.48, 9.44, 4.42]], "O": [[3.25, 2.03, 0.79], [7.47, 0.5, 5.49], [9.01, 2.95, 0.59], [7.31, 4.69, 10.46], [4.74, 5.06, 2.4], [2.91, 10.72, 0.63], [10.08, 5.56, 7.8], [4.03, 4.37, 10.99], [0.4, 3.4, 0.63], [11.09, 5.92, 5.44], [2.78, 0.71, 6.68], [10.82, 7.96, 7.19], [2.22, 8.18, 1.75], [5.78, 8.6, 11.51], [2.82, 6.46, 3.79], [0.68, 9.86, 6.02], [8.36, 8.89, 0.59], [3.05, 5.86, 8.7], [4.01, 2.38, 4.81], [7.38, 4.97, 7.54], [10.31, 9.53, 9.43], [6.78, 2.02, 10.07], [3.38, 11.29, 8.91], [7.56, 9.64, 9.83], [1.91, 2.72, 7.81], [10.43, 1.28, 10.5], [9.51, 10.46, 6.8], [10.6, 7.68, 11.34], [7.54, 7.84, 3.64], [2.1, 6.9, 6.54], [4.31, 8.17, 9.15], [7.31, 6.49, 0.97], [7.4, 9.25, 5.92], [5.07, 7.71, 2.41], [1.38, 1.69, 4.43], [9.0, 3.15, 8.99], [5.29, 4.29, 8.84], [3.67, 9.1, 6.78], [5.3, 11.41, 11.07], [4.86, 11.42, 5.42], [2.24, 5.11, 1.46], [3.8, 3.93, 6.89], [9.45, 2.47, 5.34], [9.66, 8.95, 4.46], [8.35, 0.4, 8.38], [1.75, 1.05, 10.26], [9.75, 5.1, 10.71], [9.91, 5.57, 1.65], [8.72, 6.97, 5.92], [10.54, 11.47, 4.19], [8.4, 6.99, 9.46], [7.84, 4.49, 2.74], [5.94, 10.84, 7.75], [6.32, 3.65, 0.93], [0.4, 11.42, 8.11], [5.01, 6.38, 6.87], [3.75, 6.89, 0.1], [8.15, 0.29, 11.41], [1.75, 3.93, 10.07], [4.17, 2.21, 9.83], [6.03, 2.56, 6.58], [1.07, 10.4, 3.01], [10.46, 2.03, 2.74], [6.36, 2.2, 3.54], [0.42, 0.65, 1.34], [1.75, 4.27, 5.2], [5.98, 4.66, 4.84], [6.64, 10.07, 1.86], [0.65, 7.81, 4.09]], "Si": [[10.17, 6.61, 6.56], [8.29, 8.25, 5.02]], "Te": [[11.1, 5.93, 0.24], [1.42, 9.72, 1.15], [8.94, 1.33, 4.09], [5.18, 7.15, 10.46]], "Ti": [[1.85, 0.91, 8.42], [0.34, 0.84, 3.22], [3.71, 7.31, 7.53], [7.57, 10.83, 6.86], [5.7, 1.52, 5.12], [6.15, 3.98, 3.05]]}}, "density": {"method": "The volume that VASP's r²SCAN+rVV10 gave after the learned potential's quench.", "known_error": "It was 4% from the measured density (root mean square) in 45 oxide glasses and dense films.", "g_per_cm3": 3.95}, "thermal_conductivity": {"method": "Calculated by the harmonic theory of Allen and Feldman, in r²SCAN+rVV10 without spin, by our plane-wave PAW DFT code. That relaxed the cell's atoms again at its volume, to 0.003 eV/Å, and found its force constants by perturbation theory, at 500 eV and Γ. They were interpolated to 4×4×4 wavevectors, with the long-ranged forces of the Born charges. A mode's diffusivity sums its couplings to the others by the heat flux, and we gave that sum's delta function a Gaussian's standard deviation of 1.1 meV, which is four spacings of the lower half of the modes. The modes have Bose–Einstein statistics, and the structure is frozen at every temperature. Anharmonicity, the long free paths of sound waves, any electrons' heat and a film's interfaces are left out.", "known_error": "It usually reads low, and it failed its check on films. For about 55 bulk oxide glasses at room temperature, it gave a median 0.8 of the measured value, and 0.65 to 1.1 for eight in ten. About a quarter of those were measured as diffusivities, which we multiplied by our own heat capacities. For 19 oxide and nitride films the median was 0.8 too, but that range was 0.5 to 1.6, and it predicted the changes between one laboratory's films no better than assuming none. In–Zn and In–Ga–Zn oxides read 0.45 to 0.75, and no oxide of Hf or Zr could be checked. Other temperatures are nearly unchecked, and the cold values can be much lower still, as Si₃N₄'s was at 100 K.", "at_300_k_w_per_m_k": 0.684, "along_x_y_and_z_at_300_k_w_per_m_k": [0.655, 0.737, 0.661], "by_temperature_w_per_m_k": {"100 K": 0.366, "150 K": 0.49, "200 K": 0.577, "250 K": 0.639, "300 K": 0.684, "400 K": 0.744, "500 K": 0.779, "600 K": 0.8}}, "dielectric_response": {"method": "Perturbation theory in r²SCAN+rVV10 by our DFT code, on a shifted 2×2×2 mesh, with the ions' part from the harmonic modes at Γ. One soft mode can dominate that part in a cell.", "known_error": "These weren't themselves checked against measurements. In 356 oxide cells both constants were a median 2% above those of a method in VASP, whose static constant erred by about 25% against measured oxides. That one was 1.6 to 1.8 times too high for five of nine films with much La or Zr, and only 0.4 to 0.6 of the four highest measured constants, those of Nb₂O₅, SrTa₂O₆, LaLuO₃ and a bismuth borate.", "electronic_dielectric_constant": 4.18, "static_dielectric_constant": 19.4, "mean_born_charges_e": {"Nb": 6.24, "O": -2.41, "Si": 4.28, "Te": 3.71, "Ti": 5.07}}, "run_times": ["r²SCAN+rVV10 relaxation, perturbation theory with a field and Allen–Feldman sums in our DFT code (99 atoms): 561 s on 16 vCPUs (AMD EPYC)."]}